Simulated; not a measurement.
{"formula": "Sr2NiPt", "space_group": "Amm2", "property": "relaxed structure and formation energy", "method": {"name": "r²SCAN", "program": "our DFT code", "known_error": "On alloys and other crystals with few anions or none in our tests, it missed measured formation enthalpies by 0.05 eV per atom and volumes by 1.5% on average. Its competing phases and elements may have used any of our builds. Put on one zero, their energies agreed within 0.13 meV per atom in nine of ten, but about one magnetic run in fifty ended in another state."}, "notes": ["A learned potential took the relaxation's first steps, and DFT finished it. No distortion of lower symmetry was looked for, except any that an order of spins or orbitals brings, so the crystal may be unstable against one.", "The values with spin–orbit coupling rest on a further run, with no atom moved. All the others leave it out. In our tests on six compounds, our DFT code and VASP differed by 0.01 eV per atom on average in the coupling's effect on the formation energy.", "The hull is built from a list of measured and predicted phases of these elements, in the same method. Most of those were relaxed by a learned potential and then loosely by DFT, which in a few left the potential's cell as it was.", "In our tests the cohesive energies of 22 transition metals missed by 0.4 eV per atom on average, and a compound carries its elements' errors in proportion.", "The states at the Fermi level are averaged over about 0.1 eV.", "A label such as Sr1 counts that element's sites, in the structure's order.", "The formation energy is relative to fcc Sr (ferromagnetic in r²SCAN, unlike the real metal; the moments lower that metal by about 8 meV per Sr atom), ferromagnetic fcc Ni and fcc Pt.", "Our list of phases has no other structure of this formula, so none was compared."], "values": {"formation_energy_eV_per_atom": -0.455, "energy_above_hull_meV_per_atom": 80, "cohesive_energy_eV_per_atom": 3.94, "band_gap_eV": 0.0, "states_at_fermi_level_per_eV_per_atom": 0.52, "unenhanced_sommerfeld_coefficient_mJ_per_K2_per_mol_of_atoms": 1.24, "density_g_per_cm3": 6.68, "volume_Å3_per_atom": 26.67, "magnetic_order": "none", "formation_energy_with_spin_orbit_eV_per_atom": -0.437, "band_gap_with_spin_orbit_eV": 0.0, "states_at_fermi_level_with_spin_orbit_per_eV_per_atom": 0.47, "dimensions_of_bonding": 3, "is_polar": true, "nearest_neighbours_Å": {"Ni–Pt": 2.41, "Sr–Ni": 3.01, "Sr–Pt": 3.07}, "neighbours": {"Sr1": "3 Ni (2 at 3.01 and 1 at 3.39 Å), 4 Pt at 3.30 Å and 6 Sr (2 at 3.79 and 4 at 3.90 Å)", "Sr2": "3 Pt (2 at 3.07 and 1 at 3.30 Å), 4 Ni at 3.33 Å and 6 Sr (2 at 3.79 and 4 at 3.90 Å)", "Ni": "2 Pt at 2.41 Å (131° apart) and 7 Sr (2 at 3.01, 4 at 3.33 and 1 at 3.39 Å)", "Pt": "2 Ni at 2.41 Å (131° apart) and 7 Sr (2 at 3.07 and 5 at 3.30 Å)"}, "lowest_mixture_of_other_formulas": [{"formula": "Sr2Pt", "space_group": "Fm-3m", "share_of_atoms": 0.75, "formation_energy_eV_per_atom": -0.714, "structure_is_from": "Alexandria"}, {"formula": "Ni", "share_of_atoms": 0.25}], "energy_above_that_mixture_meV_per_atom": 80}, "structure": {"cell": {"a": 4.393, "b": 4.511, "c": 10.768}, "sites": [["Sr", "2a", 0, 0, 0], ["Sr", "2b", 0.5, 0, 0.2863], ["Ni", "2a", 0, 0, 0.6848], ["Pt", "2b", 0.5, 0, 0.5923]], "relaxed_in": "r²SCAN", "before_relaxation": {"source": "a calculated one from the Alexandria database", "space_group": "Amm2", "cell": {"a": 4.409, "b": 4.492, "c": 10.948}, "sites": [["Sr", "2a", 0, 0, 0], ["Sr", "2b", 0.5, 0, 0.2853], ["Ni", "2a", 0, 0, 0.6881], ["Pt", "2b", 0.5, 0, 0.589]]}}, "notes_on_the_results": {"notes": ["No lower state came from starting with parallel or opposed spins. The first, coarse run had moments, which died in the relaxation."]}, "run_times": {"relaxation_and_ground_state": ["The learned potential PET-OMat, first guess at the structure, which DFT may not use (4 atoms): 10 s on 4 vCPUs (AMD EPYC).", "Our DFT code, r²SCAN single point, 9 runs: from 11 s (4 atoms, 288 k-points, light settings) to 56 s (8 atoms, 144 k-points, spin-polarised, light settings) on 4 vCPUs (Intel Xeon), summing to 4.3 min.", "Our DFT code, r²SCAN relaxation, 3 runs (4 atoms): from 23 s (2,048 k-points, 4 steps) to 30 s (420 k-points, spin-polarised, 6 steps) on 16 vCPUs (Intel Xeon), summing to 83 s.", "Our DFT code, r²SCAN single point with band energies (4 atoms, 420 k-points, bands at 351 k-points): 38 s on 4 vCPUs (Intel Xeon).", "Our DFT code, r²SCAN single point with density of states (4 atoms, 1,664 k-points): 22 s on 16 vCPUs (Intel Xeon).", "Our DFT code, r²SCAN+SOC single point with density of states (4 atoms, 1,664 k-points): 47 s on 16 vCPUs (Intel Xeon).", "Together these used 61 vCPU-minutes."]}}